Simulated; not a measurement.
{"formula": "Ba3Ta2S8", "space_group": "R-3m", "property": "spin–orbit splittings at the band edges", "method": {"name": "r²SCAN with spin–orbit coupling", "program": "dft", "known_error": "In our tests on 11 semiconductors with no atom heavier than tellurium, r²SCAN's split-off energies were typically 5% under the measured ones (in Carrier and Wei, arXiv:cond-mat/0403409), while its gaps are usually too narrow, and its spin splittings have had only one test against measurement (Sakano et al., arXiv:1205.3005)."}, "notes": ["The bands, and so the gap, were made self-consistent with spin–orbit coupling, with no atom moved.", "The crystal has an inversion, which with time reversal keeps every level twofold, so no band's spins are split.", "Coordinates of k are in the reciprocal axes of the conventional cell.", "The remaining notes are on the crystal's structure and ground state.", "The gap in r²SCAN+rVV10 is typically 20 to 30% too narrow, by our tests."], "structure": {"cell": {"a": 6.885, "c": 26.408}, "sites": [["Ba", "3a", 0, 0, 0], ["Ba", "6c", 0, 0, 0.2064], ["Ta", "6c", 0, 0, 0.4065], ["S", "6c", 0, 0, 0.321], ["S", "18h", 0.1572, 0.8428, 0.1043]], "relaxed_in": "r²SCAN+rVV10", "starting_structure": "a calculated one from the Alexandria database"}, "values": {"r²SCAN_gap_without_the_coupling_eV": 2.58, "r²SCAN_gap_with_the_coupling_eV": 2.57, "valence_top_at": "Γ", "conduction_bottom_at": "zone-boundary point k = (0.5, 0, 0.5)", "valence_spin_splitting_meV": 0, "valence_spin_splitting_coefficient_α_eV_Å": 0, "conduction_spin_splitting_meV": 0, "conduction_spin_splitting_coefficient_α_eV_Å": 0}, "ground_state": {"method": "r²SCAN+rVV10", "program": "dft", "energy_above_hull_meV_per_atom": 29, "magnetic_order": "none"}, "notes_on_the_results": {"notes": ["Without the coupling, neither edge is a threefold level that lies clear of the other bands, so no split-off energy is given.", "The remaining notes are on the crystal's structure and ground state.", "The crystal lies 29 meV per atom above another structure of this formula, a measured one (COD 1530515) in space group P2/m."]}, "run_times": {"this_property": ["r²SCAN single point, 2 runs (13 atoms): 8 s (36 k-points) and 15 s (128 k-points) on 4 vCPUs (AMD EPYC).", "r²SCAN single point with band energies, 3 runs (13 atoms, 36 k-points): from 9 s (bands at 11 k-points) to 18 s (bands at 39 k-points) on 4 vCPUs (AMD EPYC), summing to 39 s.", "r²SCAN+SOC single point with band energies (13 atoms, 36 k-points, with a search for the band edges over many further k-points): 14 s on 16 vCPUs (AMD EPYC).", "Together these used 7.9 vCPU-minutes."]}}